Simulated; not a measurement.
{"molecule": "RuF2", "what": "How ruthenium difluoride ionises, takes up an electron and breaks into ions, in the gas", "formula": "F2Ru", "about": "Each species is calculated as one molecule in vacuum, in its lowest form found. Molecules are chosen to fill series, and some have never been made.", "series": ["The ions of MF2, in the gas", "The ions of RuFX, in the gas", "The ions of RuX2, in the gas", "The ions of RuOₙF2, in the gas", "The ions of RuHₙF2, in the gas", "The ions of RuH₂₋ₙFₙ, in the gas", "The ions of RuMe₂₋ₙFₙ, in the gas", "The ions of RuFₙ, in the gas", "The ions of RuF2Clₙ, in the gas", "The ions of RuF₂₋ₙClₙ, in the gas", "The ions of RuF₂₋ₙ(NH2)ₙ, in the gas", "The ions of RuF₂₋ₙ(OH)ₙ, in the gas", "The ions of RuF2(CO)ₙ, in the gas", "Ions by the loss of F from MF2, in the gas", "Ions by the loss of F from RuFX, in the gas", "Ions by the loss of X from RuFX, in the gas", "Ions by the loss of X from RuX2, in the gas", "Ions by the loss of F from RuOₙF2, in the gas", "Ions by the loss of F from RuHₙF2, in the gas", "Ions by the loss of F from RuFₙ, in the gas", "Ions by the loss of F from RuF2Clₙ, in the gas", "Ions by the loss of F from RuF2(CO)ₙ, in the gas"], "method": {"program": "PySCF 2.15.1, with density fitting. Our own code converges most of its orbitals, by direct minimisation, moves the atoms, and does some of its sums in a faster order.", "structures": "Relaxed in ωB97X-D3(BJ) and def2-TZVP (def2-SVP on C and H past 12 atoms), with core potentials beyond Kr, and with diffuse s and p functions for an anion. Differences of its forces gave the harmonic vibrations. Hirshfeld's charges and spins rest on spherical, spin-restricted Hartree–Fock atoms in their ground configurations, with fractional fillings.", "search": "A neutral's shapes, conformers and spins were searched with the learned potential OrbMol-v2, and then with DFT. Each ion was relaxed in its likely spins, first in def2-SVP, from the neutral's structure, from forms that the potential proposed and, with up to 8 atoms, from stretched and bent ones. It's the lowest form that any start reached, even if its bonds changed. Other isomers weren't searched for, and may lie lower.", "energies": "Differences of single points on those structures, with all electrons and scalar relativity (X2C), in x2c-TZVPPall with diffuse s, p and d functions (on H, x2c-TZVPall with a diffuse s). Each electronic state is the lowest found in ωB97X-D3(BJ), and the other methods start from it. Open shells are unrestricted, and so is a singlet where that was found to lower it. The main method is ωB97M-V, whose VV10 term is added after convergence, and B2GP-PLYP is a double hybrid. Each species has the spin that is lowest in ωB97M-V, unless all three other functionals put another lower. PBE0, and r²SCAN more so, tend to spread a hole or an extra electron too widely, which makes such ions too stable. An anion counts only if it holds its electron, in ωB97M-V and at its own structure, since the energy of one that doesn't depends on the basis.", "CCSD(T)": "On BHandHLYP's determinant of the same state, in x2c-QZVPPall with diffuse s to f functions (on H, x2c-TZVPPall with diffuse s and p). The empty orbitals are cut to the natural ones with fillings over about 10⁻⁴, and MP2 adds the rest. The valence is correlated, with the outer core of groups 1 to 12 and the filled d shell of groups 13 and 14. It isn't extrapolated to a complete basis.", "shared_terms": "Every method's value includes the same spin–orbit shift, from two-component X2C with Boettger's screening, in a split-valence basis, with 30% exact and 70% non-collinear Slater exchange, whose spin part is scaled where a transition metal's spin would otherwise change. In tests that scaling itself lowered a state by up to 0.14 eV (2% of an ionisation energy), and which states had it isn't recorded. The shift can also miss much of a degenerate level's lowering, which matters most in small radicals of heavy metals. Adiabatic values and thresholds are for 0 K, with the same unscaled zero-point energies. Vertical ones have none. An affinity is positive where the anion lies below the neutral.", "neutrals_whose_search_was_refined_in_PBE0-D3(BJ)_in_dft": ["RuF2", "RuF"]}, "checks_against_measurements": ["On 24 measured vertical ionisation energies of transition metals' compounds (d⁰ and d¹⁰ halides and oxides, metallocenes and two carbonyls), ωB97M-V is off by a mean of 0.22 eV (2.3%), which passes the limit of 5% that was set beforehand, as do its trends. It had no case like this one, so this counts as unchecked.", "On 23 measured adiabatic ionisation energies of transition metals' compounds (small oxides, carbonyls, Cp compounds and three monofluorides), ωB97M-V is off by a mean of 0.22 eV (2.9%), which passes the limit of 5% that was set beforehand, as do its trends. It had no case like this one, so this counts as unchecked.", "On 36 measured adiabatic electron affinities of transition metals' compounds (mostly oxides and carbonyls, with only two halides), ωB97M-V is off by a mean of 0.20 eV (9.8%), which passes the limit of 12% that was set beforehand, as do its trends. It had no case like this one, so this counts as unchecked.", "On 14 measured vertical detachment energies (two thirds of them of metal halides' closed-shell anions), ωB97M-V is off by a mean of 0.13 eV (2.7%), but that is too few to judge. It gave no value for 1 more. Its mean signed error is -2.0%, and its largest is 0.22 eV. Its differences between related molecules are 17% off, and 5 of the 5 that are clearly not zero have the right sign. The other methods' mean errors are PBE0-D3(BJ) 11.1% on 14, r²SCAN-D4 15.0% on 14, B2GP-PLYP-D3(BJ) 5.4% on 14, CCSD(T) 1.2% on 14.", "On 16 measured thresholds of dissociative ionisation (of halomethanes, three hydrides and three carbonyls), ωB97M-V is off by a mean of 0.25 eV (2.1%), which passes the limit of 3% that was set beforehand, as do its trends. It had no case like this one, so this counts as unchecked.", "Vertical affinities and the other thresholds have no check of their own."], "check_of_the_search": "120 of these molecules, of up to 25 atoms, were drawn at random and calculated again from other starts, with twice the search. Of 63 main-group ones, 59 kept their ionisation energies and adiabatic affinity within 0.05 eV (about 0.5% of an ionisation energy), and in 1 a value changed by over 0.2 eV or only one search found the ion. Of 57 with a transition metal, 54 kept their ionisation energies and adiabatic affinity within 0.05 eV (about 0.5% of an ionisation energy), and in none a value changed by over 0.2 eV or only one search found the ion.", "check_in_a_second_code": "Psi4 1.11 repeated ωB97M-V's single points for 56 small molecules drawn at random, from its own first guess and with no search for the electronic state. Of 99 adiabatic ionisation energies and affinities, 88 agree within 0.02 eV (about 0.2% of an ionisation energy, or 1% of an affinity), and 9 differ by over 0.1 eV. In 8 of those Psi4's total energies are the higher, as they would be if it stopped in a higher state. The median difference is 0.3 meV. ", "ionisation": {"vertical_ionisation_energy": {"eV": {"ωB97M-V": 10.5, "PBE0-D3(BJ)": 10.53, "r²SCAN-D4": 10.35, "B2GP-PLYP-D3(BJ)": 10.59, "CCSD(T)": 10.67}, "agreement": "They agree on its sign, and span 0.32 eV (3% of ωB97M-V's).", "of_which_eV": {"spin–orbit": -0.1}}, "adiabatic_ionisation_energy": {"eV": {"ωB97M-V": 10.29, "PBE0-D3(BJ)": 10.31, "r²SCAN-D4": 10.21, "B2GP-PLYP-D3(BJ)": 10.4, "CCSD(T)": 10.49}, "agreement": "They agree on its sign, and span 0.28 eV (3% of ωB97M-V's).", "of_which_eV": {"zero-point": 0.02, "spin–orbit": -0.08}}, "the_ion's_relaxation_from_the_neutral's_structure_in_ωB97M-V_eV": -0.24, "the_orbital_that_is_emptied_in_ωB97M-V": {"percent_on": {"Ru 4d": 49, "Ru 5s": 30, "F 2p": 16, "beyond the free atoms' filled and partly filled shells": 5}, "rms_radius_Å": 1.4, "without_that_electron_it_is_a": "quartet"}}, "attachment": {"vertical_electron_affinity": {"eV": {"ωB97M-V": 1.91, "PBE0-D3(BJ)": 1.76, "r²SCAN-D4": 1.82, "B2GP-PLYP-D3(BJ)": 1.92, "CCSD(T)": 1.94}, "agreement": "They agree on its sign, and span 0.18 eV (9% of ωB97M-V's).", "of_which_eV": {"spin–orbit": 0.01}}, "adiabatic_electron_affinity": {"eV": {"ωB97M-V": 2.02, "PBE0-D3(BJ)": 1.82, "r²SCAN-D4": 1.88, "B2GP-PLYP-D3(BJ)": 2.0, "CCSD(T)": 2.01}, "agreement": "They agree on its sign, and span 0.20 eV (10% of ωB97M-V's).", "of_which_eV": {"zero-point": 0.01, "spin–orbit": 0.01}}, "anion's_vertical_detachment_energy": {"eV": {"ωB97M-V": 2.1, "PBE0-D3(BJ)": 1.95, "r²SCAN-D4": 2.0, "B2GP-PLYP-D3(BJ)": 2.1, "CCSD(T)": 2.1}, "agreement": "They agree on its sign, and span 0.15 eV (7% of ωB97M-V's).", "of_which_eV": {"spin–orbit": 0.01}}, "the_ion's_relaxation_from_the_neutral's_structure_in_ωB97M-V_eV": -0.1, "the_extra_electron's_orbital_in_the_relaxed_anion_in_ωB97M-V": {"percent_on": {"Ru 5s": 52, "Ru 4d": 43}, "rms_radius_Å": 1.7, "without_that_electron_it_is_a": "quintet"}}, "breaking": {"a_threshold_is": "The least energy that an electron has to bring, for two parts at rest in their lowest forms. An ion can appear later than that, since no barrier or rate of breaking is calculated, and attachment happens only at the molecule's resonances, which aren't calculated either. A negative threshold means that the step gives out energy. To break a bond into neutrals or an ion pair, an electron usually has to excite the molecule first, which can take several eV more than the energy given. Only the breaks that are listed were calculated, and another, such as one within a ligand or the loss of H2 or HX, may need less.", "breaks": [{"parts": [{"species": "RuF", "name": "ruthenium monofluoride", "spins": {"RuF": "quartet", "RuF⁺": "quintet", "RuF⁻": "quintet"}, "in_ωB97M-V_eV": {"adiabatic ionisation energy": 8.32, "adiabatic electron affinity": 1.13}}, {"species": "F", "name": "fluorine atom", "spins": {"F": "doublet", "F⁺": "triplet", "F⁻": "singlet"}, "in_ωB97M-V_eV": {"adiabatic ionisation energy": 17.43, "adiabatic electron affinity": 3.34}}], "thresholds": [{"bond dissociation energy at 0 K": "RuF2 → RuF + F", "eV": {"ωB97M-V": 5.04, "PBE0-D3(BJ)": 5.15, "r²SCAN-D4": 5.44, "B2GP-PLYP-D3(BJ)": 5.19, "CCSD(T)": 5.34}, "agreement": "They agree on its sign, and span 0.40 eV (8% of ωB97M-V's).", "of_which_eV": {"zero-point": -0.06, "spin–orbit": -0.17}}, {"dissociative ionisation": "e⁻ + RuF2 → RuF⁺ + F + 2 e⁻", "eV": {"ωB97M-V": 13.35, "PBE0-D3(BJ)": 13.36, "r²SCAN-D4": 13.6, "B2GP-PLYP-D3(BJ)": 13.4, "CCSD(T)": 13.48}, "agreement": "They agree on its sign, and span 0.25 eV (2% of ωB97M-V's).", "of_which_eV": {"zero-point": -0.05, "spin–orbit": -0.01}, "dissociation_energy_of_RuF2⁺_into_these_in_ωB97M-V_eV": 3.06}, {"dissociative ionisation": "e⁻ + RuF2 → RuF + F⁺ + 2 e⁻", "eV": {"ωB97M-V": 22.47, "PBE0-D3(BJ)": 22.58, "r²SCAN-D4": 22.96, "B2GP-PLYP-D3(BJ)": 22.56, "CCSD(T)": 22.67}, "agreement": "They agree on its sign, and span 0.49 eV (2% of ωB97M-V's).", "of_which_eV": {"zero-point": -0.06, "spin–orbit": -0.17}, "dissociation_energy_of_RuF2⁺_into_these_in_ωB97M-V_eV": 12.18}, {"dissociative attachment": "e⁻ + RuF2 → RuF⁻ + F", "eV": {"ωB97M-V": 3.91, "PBE0-D3(BJ)": 3.9, "r²SCAN-D4": 3.99, "B2GP-PLYP-D3(BJ)": 3.86, "CCSD(T)": 3.77}, "agreement": "They agree on its sign, and span 0.22 eV (6% of ωB97M-V's).", "of_which_eV": {"zero-point": -0.07, "spin–orbit": -0.01}, "dissociation_energy_of_RuF2⁻_into_these_in_ωB97M-V_eV": 5.93}, {"dissociative attachment": "e⁻ + RuF2 → RuF + F⁻", "eV": {"ωB97M-V": 1.7, "PBE0-D3(BJ)": 1.93, "r²SCAN-D4": 2.15, "B2GP-PLYP-D3(BJ)": 1.83, "CCSD(T)": 2.0}, "agreement": "They agree on its sign, and span 0.45 eV (26% of ωB97M-V's).", "of_which_eV": {"zero-point": -0.06, "spin–orbit": -0.16}, "dissociation_energy_of_RuF2⁻_into_these_in_ωB97M-V_eV": 3.72}, {"ion pair": "e⁻ + RuF2 → RuF⁺ + F⁻ + e⁻", "eV": {"ωB97M-V": 10.02, "PBE0-D3(BJ)": 10.14, "r²SCAN-D4": 10.31, "B2GP-PLYP-D3(BJ)": 10.04, "CCSD(T)": 10.13}, "agreement": "They agree on its sign, and span 0.29 eV (3% of ωB97M-V's).", "of_which_eV": {"zero-point": -0.05, "spin–orbit": 0.0}}]}], "notes": ["In ωB97M-V the lowest dissociative ionisation here is e⁻ + RuF2 → RuF⁺ + F + 2 e⁻, at 13.35 eV. It's the lowest in the other methods too.", "In ωB97M-V the lowest dissociative attachment here is e⁻ + RuF2 → RuF + F⁻, at 1.70 eV. It's the lowest in the other methods too."]}, "structures": [{"species": "RuF2", "spin": "quintet", "⟨S²⟩_in_ωB97M-V": 6.01, "spins_relaxed": ["triplet", "quintet"], "in_ωB97X-D3(BJ)": {"parts": [{"part": "Ru", "count": 1, "Hirshfeld_charge_e": 0.67, "Hirshfeld_spin": 3.58}, {"part": "F", "count": 2, "distances_Å": {"Ru–F": 1.877}, "Hirshfeld_charge_e": -0.33, "Hirshfeld_spin": 0.21}], "angles_degrees": {"F–Ru–F": [180]}, "zero_point_energy_eV": 0.095, "harmonic_wavenumbers_cm⁻¹": "126 129 605 670", "atoms_Å": "Ru 0.000 0.000 0.000; F -1.542 0.462 0.966; F 1.542 -0.462 -0.966"}}, {"species": "RuF2⁺", "spin": "quartet", "⟨S²⟩_in_ωB97M-V": 3.76, "spins_relaxed": ["doublet", "quartet", "sextet"], "electronic_energies_of_other_low_spins_over_this_one_eV": {"doublet": {"ωB97M-V": 0.31, "PBE0-D3(BJ)": 0.45, "r²SCAN-D4": 0.5, "B2GP-PLYP-D3(BJ)": 0.51, "note": "This is a mixture of spins (⟨S²⟩ is 1.10 in ωB97M-V), so the pure doublet's gap may differ much."}, "sextet": {"ωB97M-V": 0.47, "PBE0-D3(BJ)": 0.23, "r²SCAN-D4": 0.1, "B2GP-PLYP-D3(BJ)": 0.23}}, "starts_relaxed": {"by the learned potential": 48, "by DFT": 18}, "in_ωB97X-D3(BJ)": {"parts": [{"part": "Ru", "count": 1, "Hirshfeld_charge_e": 1.31, "Hirshfeld_spin": 2.47}, {"part": "F", "count": 2, "distances_Å": {"Ru–F": 1.79}, "Hirshfeld_charge_e": -0.15, "Hirshfeld_spin": 0.26}], "angles_degrees": {"F–Ru–F": [180]}, "zero_point_energy_eV": 0.115, "harmonic_wavenumbers_cm⁻¹": "144 148 762 794", "atoms_Å": "Ru 0.000 0.000 0.000; F -1.462 0.440 0.934; F 1.462 -0.440 -0.934"}}, {"species": "RuF2⁻", "spin": "quartet", "⟨S²⟩_in_ωB97M-V": 3.78, "spins_relaxed": ["doublet", "quartet", "sextet"], "starts_relaxed": {"by the learned potential": 36, "by DFT": 13}, "in_ωB97X-D3(BJ)": {"parts": [{"part": "Ru", "count": 1, "Hirshfeld_charge_e": -0.11, "Hirshfeld_spin": 2.77}, {"part": "F", "count": 2, "distances_Å": {"Ru–F": 1.949}, "Hirshfeld_charge_e": -0.45, "Hirshfeld_spin": 0.12}], "angles_degrees": {"F–Ru–F": [180]}, "zero_point_energy_eV": 0.082, "harmonic_wavenumbers_cm⁻¹": "139 141 481 553", "atoms_Å": "Ru 0.000 0.000 0.000; F 1.667 0.792 -0.627; F -1.667 -0.790 0.627"}}], "run_times": ["ωB97X-D3(BJ) relaxations of a neutral species, with its vibrations, and its single points in four functionals and with spin–orbit coupling, and its ions at that structure, its Hartree–Fock orbitals and its dipole in small fields, in PySCF, 3 runs (1 to 3 atoms): 14 to 278 s each on 4 vCPUs (AMD EPYC).", "CCSD(T) in a quadruple-zeta basis, in PySCF, 9 runs (2 to 3 atoms): 40 to 243 s each on 8 vCPUs (AMD EPYC, Intel Xeon).", "search over the ions' shapes, conformers and spins, with the learned potential OrbMol-v2 (3 atoms): 19 s on 4 vCPUs (AMD EPYC).", "ωB97X-D3(BJ) relaxations of a cation, with its vibrations, and its single points in four functionals and with spin–orbit coupling, in PySCF, 3 runs (1 to 3 atoms): 10 to 644 s each on 4 vCPUs (AMD EPYC).", "ωB97X-D3(BJ) relaxations of an anion, with its vibrations, and its single points in four functionals and with spin–orbit coupling, in PySCF, 3 runs (1 to 3 atoms): 13 to 326 s each on 4 vCPUs (AMD EPYC).", "CCSD(T) in a quadruple-zeta basis, in PySCF, 3 runs (1 atoms): 7 to 8 s each on 4 vCPUs (AMD EPYC)."]}